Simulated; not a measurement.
{"formula": "SrRhZn3", "space_group": "P4/nmm", "property": "barrier to an atom's migration", "of": {"atom": "Sr", "mechanism": "vacancy", "path": "the easiest"}, "method": {"name": "r²SCAN in a supercell, on paths from nudged elastic bands in the learned potential PET-MAD", "program": "The DFT code, with UPET 0.3.1 and ASE 3.30 for the paths", "known_error": "For vacancies in eight pure metals in our tests, plain r²SCAN missed measured barriers by 0.12 eV on average."}, "notes": ["The barrier is the least energy, above the lowest form of one isolated vacancy, at which the hops that were found join into an endless path. The energy to make the vacancy, its binding to other defects, and zero-point motion are left out.", "The supercell has 80 atoms and repeats every 12.8 Å, with the crystal's lattice held. The vacancy is neutral, since the crystal is a metal.", "The potential's own figures come from structures that the learned potential PET-MAD relaxed and DFT didn't. The potential was trained on r²SCAN.", "Only hops between Sr's own sites were tried, though in an alloy a path through another element's may be lower.", "The search follows a limited number of forms and hops, and can miss a lower path.", "Fixed settings of the search for hops, unless a run says otherwise: BFGS relaxes the defect's forms to 0.015 eV/Å or for 150 steps, whichever comes first. Each hop is first relaxed halfway along, in up to 5 of the roomiest ways past the atoms in between. Only hops that may bear on a barrier, and a few more, get a band, by one of those ways. Another way gets one only if its middle lies below that band's top, so a lower way can be missed. A band starts with 5 to 9 images between its ends, and has springs of 1 eV/Å² and the improved tangent. FIRE moves it to 0.3 eV/Å or for 25 steps, and then, with its top image climbing and looser limits for the others, to 0.04 eV/Å or for 80 steps. A band that passes a resting place is split there. A top image that hasn't settled is then moved on its own, by BFGS. A hop is given up if its ends relax to other places, if over 0.12 eV/Å is left on its top image, or if an atom jumps over 2.2 Å between images. In a larger cell BFGS relaxes each form and saddle to 0.01 eV/Å or for 110 steps, with a saddle kept from moving along its unstable mode, or along its band if none is found. It counts as lost there if its fastest atom's distance to one of its 4 nearest neighbours changes by over 0.3 Å. Any band still running 120 minutes into the search is stopped, and so is any relaxation at 180 minutes.", "Fixed settings of the denser bands in PET-MAD: up to 12 hops that still have no saddle, and may decide the easiest path or the barrier that was asked for, get such bands from two starts, and keep the lower. Those have 7 to 35 images between their ends, whatever number the run has set, and springs of 5 eV/Å². FIRE moves them whole for up to 250 steps, and only then do their top images climb, by BFGS. They are given up 220 minutes into the search, and in this potential the search's other two limits on time are 180 minutes longer than usual.", "Fixed settings of DFT's correction of a hop: it takes up to 10 quasi-Newton steps, which start from the potential's force constants and move no atom over 0.2 Å. They end once the next is predicted to change the energy by under 0.02 eV, or 0.06 after the last that is allowed, and that change is added. A saddle whose first forces reach 0.15 eV/Å (rms) is also tested by a step off it, if any step is left."], "caution": "Some of these results are doubtful; see the notes after them.", "values": {"barrier_eV": 1.05, "path_crosses_the_crystal": "along c", "hops_calculated_in_DFT": [{"between": "two Sr sites", "length_Å": 5.05, "direction": "along c", "saddle_above_the_lowest_form_eV": 1.05}, {"between": "two Sr sites", "length_Å": 4.52, "direction": "along ⟨110⟩", "saddle_above_the_lowest_form_eV": 1.78}], "neighbours_of_the_moving_atom": {"at_the_limiting_saddle": "4 Zn at 2.97 Å and 4 Rh at 3.30 Å", "nearest_other_atom_there": "Zn at 3.48 Å", "nearest_Zn_there_had_they_not_moved": "2.26 Å", "nearest_Zn_when_it_is_on_its_lattice_site": "12 at 3.32 to 3.39 Å"}, "by_the_learned_potential_alone": {"barrier_without_size_correction_eV": 1.81, "energies_along_the_limiting_hop_without_size_correction_eV": [0.0, 0.13, 0.51, 1.11, 1.58, 1.81, 1.58, 1.13, 0.53, 0.13, 0.0], "limiting_hop_bows_by_Å": 0.0}}, "structure": {"origin_choice": 2, "cell": {"a": 6.386, "c": 5.05}, "sites": [["Sr", "2a", 0.75, 0.25, 0], ["Rh", "2c", 0.25, 0.25, 0.3121], ["Zn", "2c", 0.25, 0.25, 0.8219], ["Zn", "4e", 0, 0, 0.5]], "relaxed_in": "r²SCAN", "starting_structure": "a calculated one from the Open Quantum Materials Database"}, "ground_state": {"method": "r²SCAN", "program": "dft", "energy_above_hull_meV_per_atom": 4, "magnetic_order": "none"}, "notes_on_the_results": {"notes": ["The barrier isn't corrected for the strain between the defect and its periodic copies, which is often worth 0.1 eV. The potential's correction, from a cell of 320 atoms (18.1 Å), wasn't applied, since the potential misses r²SCAN's energy for a form or saddle here by over 0.2 eV. With the larger cell's energies, the potential's own barrier would go from 1.81 to 1.70 eV. No elastic band was run there, and its forms and saddles were only relaxed again, so one of them may have turned into another.", "On the potential's vacancy and saddle, r²SCAN found forces of 0.08 eV/Å (rms). Relaxing them in r²SCAN moved atoms by up to 0.17 Å. That took 2 steps for the vacancy and 2 steps for the saddle.", "Of 4 candidate hops, the potential has a finished band for 2. Those with no finished band include one of 6.77 Å along ⟨112⟩, whose roughly relaxed middle lies at 2.43 eV.", "Joining hops into one network in all three directions takes 1.78 eV, by a calculation that rests partly on structures which only the potential relaxed.", "In the supercell the potential has 1.81 eV for the saddle that limits its own easiest path, and on the same structures, with no atom moved, a second potential, PET-OMat, has 1.82 eV."]}, "run_times": {"this_property": ["The learned potential PET-MAD, relaxations and nudged elastic bands for a vacancy's hops, then single points of the smaller cell in PET-OMat (79 atoms, at least 2 paths, minima and saddles relaxed again with 319 atoms): 7.7 min on 16 vCPUs (AMD EPYC).", "The learned potential PET-MAD, finite-difference Hessian to precondition DFT's steps, 3 runs (79 atoms): 56 to 69 s each on 4 vCPUs, summing to 3.1 min.", "r²SCAN single point, 8 runs (79 atoms, 32 k-points): 47 s to 3.7 min each on 16 vCPUs, summing to 13 min.", "Together these used 5.7 vCPU-hours."]}}